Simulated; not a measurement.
{"material": "amorphous SiO₂/largely crystalline HfO₂ with an oxide layer of 50% V and 50% Y, at 3.6×10¹⁴ cations/cm²", "family": "thinner and thicker dipole layers between amorphous silica and largely crystalline hafnia", "design": {"dopant": "V", "codopant": "Y", "share": 50, "cations": 4}, "added_cations_1e14_per_cm2": {"V": 1.81, "Y": 1.81}, "method": "Learned potentials made this structure. NEP89 quenched the two films, and PET-MAD relaxed them, and then, with every mass set to 25 u, melted the middle of the stack at 5000 K, held it at 3200 K for 4.5 ps, cooled it to 1400 K in 9 ps and then to 100 K, and relaxed it. r²SCAN at 500 eV (PAW, Γ point, dipole correction) then relaxed it for up to 12 steps, towards 0.12 eV/Å. Atoms tagged 0 stayed where the potentials put them, and those tagged 2 moved as one body. The undoped stacks' and crystalline oxides' values were calculated beforehand in the DFT code, with the same PAW files. A threshold shift is the vacuum step of a blank, which is the same stack with a layer of HfO₂, less this stack's. The blank's layer has as many cations as this one. What HSE06 adds to the blank is taken from a blank with eight. No cell was tested for whether bonds still join the silica to the hafnia.", "check_against_measurements": "At this dose the method failed its check. With La, Al and Y, mean shifts from the blank were 0.165 V off, where predicting no shift gives 0.166, though the three came out in the measured order. From the stack with no layer, which wasn't the check's zero, they were 0.05 V off. The measured values were interpolated or scaled from other doses, and the other elements and quantities are unchecked at this one. No measured shift was compared for V. Measured with Y alone, in other stacks: −0.14 V for 0.1 nm of its oxide, and −0.22 V for 0.7 nm (Zheng et al., IEEE Transactions on Electron Devices, 2022).", "limits": "There is no silicon channel, gate metal or fixed charge, and the layer was put at the interface by hand. The potentials have no explicit long-range electrostatics. PET-MAD's energies favour large dipoles more than r²SCAN's do, so it probably exaggerates differences between layers. The slab's free faces can set its gap. The melt's height is fixed by an assumed volume for each oxide, which the added thickness mostly repeats.", "note": "This is one small glass. Its step scatters from glass to glass by 0.6 to 1.2 V, depending on the layer, so only the mean of many is a prediction. A state's shares are as the DFT code divides it among the atoms, and another division would give other shares.", "zero_of_the_shifts": "The blank only adds HfO₂ to HfO₂, which should shift nothing, yet its vacuum step lies 0.21 ± 0.05 V from that of the stack with no layer, for an unknown cause. So the zero of these shifts is unsure by about that much, and those from the blank were mostly more negative than the measured ones. This layer's mean shift is negative from the blank and positive from the stack with no layer, so the calculation doesn't show which way it moves a threshold.", "threshold_shift_of_all_cells_V": {"mean": -0.202, "standard_error": 0.075, "cells": 128, "mean_from_the_stack_with_no_layer": 0.011}, "r2SCAN": {"vacuum_step_hafnia_less_silica_eV": -1.54, "slab_gap_eV": 2.29, "highest_filled_state_shares": {"O": 0.96, "Si": 0.0, "Hf": 0.03, "Y": 0.01, "V": 0.01}, "lowest_empty_state_shares": {"O": 0.26, "Si": 0.01, "Hf": 0.02, "Y": 0.0, "V": 0.72}, "threshold_shift_V": -0.127, "largest_force_left_eV_per_angstrom": 0.065, "dopants": {"V": {"effective_coordination_number": 3.81, "oxygen_bond_angstrom": 1.728, "share_of_its_oxygens_on_Si": 0.14, "share_of_its_oxygens_on_Hf": 0.43}, "Y": {"effective_coordination_number": 5.37, "oxygen_bond_angstrom": 2.254, "share_of_its_oxygens_on_Si": 0.36, "share_of_its_oxygens_on_Hf": 0.45}}, "Si_O_Si_bridges": 46, "oxygens_on_one_Si": 4, "O_O_bonds": 0}, "structure_from_the_learned_potentials": {"cell_angstrom": [10.5, 10.5, 28.0], "elements": "O O O Si O O Si O O Si Si Si O O Si Si O Si O Si O Si Si Si O O Si O Si O O O Si Si O O Si O O Si O O Si O O O O O O O O O O Si O Si Si O O Si O O O O O O O O Si O O O O O O O Hf Hf Hf Hf Hf Hf O Hf O Hf O O O O Hf O Hf O O O Hf O O Hf O O O O O O Hf Hf O O O O Hf Hf O O O O O O O O O O Hf O O O O O Hf Hf Hf Hf O Hf O Hf O O O O O Hf O O O O Y Y V O V O O O", "tags": "100100001000001110111101111100100010100001000010111100110001100001110101211222212111111212221122221122111111212121212111212221212211222212121221111111111111", "positions_angstrom": [[1.089, 10.352, 12.7], [1.394, 6.51, 7.384], [8.62, 4.161, 5.127], [0.402, 6.582, 10.976], [8.257, 10.079, 8.666], [5.277, 7.773, 5.599], [3.845, 8.242, 6.166], [9.301, 0.424, 6.565], [3.569, 9.658, 12.176], [4.896, 7.31, 8.877], [1.675, 0.043, 8.752], [8.517, 4.153, 8.255], [9.757, 8.275, 7.298], [2.667, 0.768, 7.715], [8.337, 10.179, 10.315], [6.946, 2.453, 11.044], [5.578, 2.213, 11.905], [6.628, 7.547, 6.452], [5.265, 8.165, 10.193], [2.395, 0.211, 11.835], [4.043, 2.0, 9.819], [6.327, 7.96, 11.392], [4.367, 3.67, 6.169], [4.231, 8.974, 13.445], [9.818, 9.878, 10.88], [9.62, 5.741, 11.604], [8.139, 5.272, 11.123], [0.658, 7.859, 11.931], [2.022, 5.938, 6.002], [6.277, 7.185, 8.019], [5.67, 8.295, 12.897], [3.202, 4.806, 6.035], [3.911, 0.792, 6.705], [8.727, 9.536, 7.216], [6.482, 2.748, 9.504], [3.847, 7.892, 7.77], [10.414, 9.277, 12.295], [3.892, 2.138, 5.747], [4.679, 3.568, 7.759], [0.535, 7.675, 8.105], [0.061, 2.708, 6.296], [7.679, 3.79, 11.667], [7.195, 4.681, 5.797], [7.486, 8.92, 6.385], [1.434, 8.998, 8.348], [0.747, 5.16, 5.285], [9.379, 9.063, 13.479], [3.81, 9.864, 5.924], [10.47, 7.089, 9.501], [7.455, 9.031, 11.048], [5.72, 4.002, 14.277], [2.93, 1.71, 12.173], [7.202, 4.192, 7.335], [10.064, 4.243, 5.946], [7.001, 6.433, 11.553], [3.392, 5.616, 10.908], [5.148, 2.332, 8.687], [7.341, 6.294, 5.736], [0.371, 0.977, 8.551], [4.065, 2.522, 11.35], [2.139, 0.068, 10.268], [2.702, 7.331, 5.412], [9.688, 4.899, 7.398], [8.979, 2.593, 8.371], [5.714, 4.137, 5.319], [1.758, 5.712, 10.821], [3.741, 4.081, 11.333], [8.227, 5.06, 9.537], [9.943, 1.676, 7.42], [4.13, 5.986, 9.476], [5.21, 1.019, 7.701], [3.343, 7.916, 14.281], [10.065, 0.861, 22.873], [6.582, 9.381, 19.118], [0.988, 4.532, 17.045], [1.316, 3.255, 20.857], [3.069, 4.672, 21.338], [1.316, 2.009, 22.445], [8.322, 7.254, 22.448], [9.905, 5.848, 17.451], [6.568, 4.673, 21.338], [8.424, 3.193, 18.662], [0.096, 2.025, 15.542], [8.486, 8.654, 18.629], [8.108, 7.1, 17.353], [3.116, 0.616, 17.811], [3.129, 1.846, 19.343], [8.327, 8.503, 20.866], [7.005, 6.551, 15.016], [1.318, 5.782, 21.058], [10.069, 9.918, 21.351], [1.32, 8.504, 20.865], [1.422, 3.365, 18.758], [3.555, 2.599, 14.962], [10.072, 8.55, 22.828], [3.067, 8.552, 22.821], [8.317, 2.007, 22.443], [3.066, 3.304, 22.813], [8.28, 4.585, 17.171], [4.692, 3.17, 18.734], [10.066, 3.303, 22.818], [4.817, 0.534, 21.054], [10.027, 9.836, 19.262], [6.807, 9.506, 15.776], [1.322, 10.228, 17.346], [9.119, 9.511, 16.878], [4.852, 8.424, 18.725], [6.451, 5.799, 16.789], [4.819, 5.786, 21.05], [10.373, 2.077, 18.62], [6.565, 3.303, 22.809], [3.181, 4.458, 19.157], [3.066, 9.92, 21.347], [2.503, 6.723, 15.727], [3.072, 6.109, 22.867], [10.184, 7.322, 18.798], [8.32, 0.53, 21.059], [2.451, 7.451, 17.65], [10.085, 4.539, 19.201], [3.08, 9.568, 19.259], [3.067, 0.864, 22.869], [6.547, 3.927, 19.216], [1.315, 0.532, 21.06], [4.815, 3.26, 20.855], [6.567, 9.921, 21.347], [5.361, 3.971, 16.887], [6.569, 6.11, 22.866], [2.164, 5.072, 14.712], [8.323, 3.254, 20.857], [8.32, 5.783, 21.055], [9.962, 0.871, 17.055], [1.634, 3.302, 15.502], [4.816, 2.01, 22.439], [4.82, 7.256, 22.445], [10.068, 6.108, 22.871], [10.069, 4.67, 21.343], [4.491, 9.61, 17.1], [1.319, 7.255, 22.449], [4.46, 6.203, 15.913], [6.57, 8.552, 22.818], [0.14, 6.918, 15.908], [4.818, 8.508, 20.863], [6.565, 0.863, 22.867], [1.234, 8.649, 18.69], [6.238, 1.573, 15.214], [7.854, 1.12, 10.928], [2.279, 2.392, 17.146], [4.878, 1.541, 17.316], [5.15, 6.09, 13.824], [8.704, 8.062, 15.224], [5.153, 2.942, 15.412], [4.01, 6.494, 12.064], [5.584, 0.039, 15.881], [5.618, 6.728, 18.33], [4.587, 10.171, 14.502], [8.144, 1.623, 17.557]]}, "structure_after_r2SCAN": {"cell_angstrom": [10.5, 10.5, 28.0], "elements": "O O O Si O O Si O O Si Si Si O O Si Si O Si O Si O Si Si Si O O Si O Si O O O Si Si O O Si O O Si O O Si O O O O O O O O O O Si O Si Si O O Si O O O O O O O O Si O O O O O O O Hf Hf Hf Hf Hf Hf O Hf O Hf O O O O Hf O Hf O O O Hf O O Hf O O O O O O Hf Hf O O O O Hf Hf O O O O O O O O O O Hf O O O O O Hf Hf Hf Hf O Hf O Hf O O O O O Hf O O O O Y Y V O V O O O", "tags": "100100001000001110111101111100100010100001000010111100110001100001110101211222212111111212221122221122111111212121212111212221212211222212121221111111111111", "positions_angstrom": [[1.195, 10.352, 12.679], [1.394, 6.51, 7.384], [8.62, 4.161, 5.127], [0.473, 6.599, 10.98], [8.257, 10.079, 8.666], [5.277, 7.773, 5.599], [3.845, 8.242, 6.166], [9.301, 0.424, 6.565], [3.701, 9.664, 12.212], [4.896, 7.31, 8.877], [1.675, 0.043, 8.752], [8.517, 4.153, 8.255], [9.757, 8.275, 7.298], [2.667, 0.768, 7.715], [8.397, 10.182, 10.295], [6.989, 2.447, 11.024], [5.633, 2.27, 11.914], [6.628, 7.547, 6.452], [5.33, 8.168, 10.182], [2.51, 0.187, 11.826], [4.074, 1.99, 9.836], [6.44, 7.935, 11.332], [4.367, 3.67, 6.169], [4.475, 9.01, 13.445], [9.906, 9.961, 10.824], [9.716, 5.707, 11.59], [8.237, 5.246, 11.106], [0.684, 7.902, 11.898], [2.022, 5.938, 6.002], [6.277, 7.185, 8.019], [5.863, 8.308, 12.839], [3.202, 4.806, 6.035], [3.911, 0.792, 6.705], [8.727, 9.536, 7.216], [6.498, 2.743, 9.492], [3.847, 7.892, 7.77], [10.489, 9.346, 12.231], [3.892, 2.138, 5.747], [4.679, 3.568, 7.759], [0.535, 7.675, 8.105], [0.061, 2.708, 6.296], [7.788, 3.756, 11.617], [7.195, 4.681, 5.797], [7.486, 8.92, 6.385], [1.434, 8.998, 8.348], [0.747, 5.16, 5.285], [9.45, 9.168, 13.405], [3.81, 9.864, 5.924], [10.51, 7.064, 9.502], [7.609, 8.945, 10.97], [6.456, 4.065, 14.275], [3.017, 1.686, 12.203], [7.202, 4.192, 7.335], [10.064, 4.243, 5.946], [7.101, 6.4, 11.547], [3.493, 5.627, 10.98], [5.148, 2.332, 8.687], [7.341, 6.294, 5.736], [0.371, 0.977, 8.551], [4.113, 2.527, 11.361], [2.216, 0.046, 10.257], [2.702, 7.331, 5.412], [9.688, 4.899, 7.398], [8.979, 2.593, 8.371], [5.714, 4.137, 5.319], [1.868, 5.801, 10.904], [3.731, 4.061, 11.326], [8.258, 5.086, 9.518], [9.943, 1.676, 7.42], [4.165, 5.997, 9.511], [5.21, 1.019, 7.701], [3.643, 7.966, 14.327], [10.835, 0.819, 22.808], [7.347, 9.409, 19.074], [1.721, 4.582, 16.948], [2.086, 3.212, 20.792], [3.838, 4.629, 21.273], [2.086, 1.967, 22.38], [9.092, 7.211, 22.383], [10.573, 5.859, 17.377], [7.338, 4.63, 21.273], [9.158, 3.198, 18.599], [0.744, 1.981, 15.502], [9.216, 8.64, 18.56], [8.74, 7.084, 17.307], [3.807, 0.611, 17.701], [3.932, 1.791, 19.249], [9.097, 8.461, 20.8], [7.517, 6.603, 14.956], [2.088, 5.74, 20.993], [10.839, 9.876, 21.286], [2.089, 8.461, 20.8], [2.139, 3.39, 18.661], [4.221, 2.712, 14.844], [10.842, 8.508, 22.762], [3.837, 8.51, 22.756], [9.087, 1.964, 22.378], [3.835, 3.262, 22.748], [8.977, 4.584, 17.104], [5.429, 3.148, 18.66], [10.836, 3.26, 22.753], [5.586, 0.491, 20.989], [10.756, 9.834, 19.182], [7.376, 9.512, 15.586], [2.022, 10.223, 17.285], [9.766, 9.501, 16.807], [5.626, 8.497, 18.672], [7.088, 5.781, 16.695], [5.589, 5.744, 20.985], [11.105, 2.088, 18.55], [7.335, 3.261, 22.744], [3.934, 4.415, 19.089], [3.835, 9.878, 21.282], [2.965, 6.592, 15.643], [3.842, 6.067, 22.801], [10.857, 7.326, 18.728], [9.089, 0.488, 20.994], [2.927, 7.353, 17.539], [10.834, 4.541, 19.123], [3.813, 9.528, 19.172], [3.837, 0.821, 22.804], [7.288, 3.933, 19.159], [2.085, 0.489, 20.995], [5.584, 3.217, 20.79], [7.337, 9.878, 21.281], [6.069, 3.958, 16.841], [7.339, 6.067, 22.8], [2.602, 5.001, 14.504], [9.093, 3.212, 20.792], [9.09, 5.74, 20.989], [10.648, 0.84, 17.023], [2.262, 3.268, 15.39], [5.586, 1.967, 22.374], [5.59, 7.214, 22.379], [10.838, 6.066, 22.805], [10.839, 4.627, 21.278], [5.206, 9.635, 17.046], [2.089, 7.212, 22.384], [4.932, 6.081, 15.784], [7.34, 8.509, 22.753], [0.672, 6.878, 15.771], [5.588, 8.466, 20.797], [7.335, 0.821, 22.802], [1.951, 8.637, 18.628], [6.838, 1.545, 14.977], [7.848, 1.084, 10.927], [2.965, 2.4, 17.066], [5.535, 1.561, 17.064], [5.626, 6.067, 13.754], [9.233, 8.05, 15.172], [5.826, 2.95, 15.33], [4.253, 6.412, 12.119], [6.165, 0.054, 15.705], [6.209, 6.774, 18.159], [4.992, 10.198, 14.45], [8.841, 1.615, 17.54]]}, "run_times": ["melt and quench of 2 cells with the learned potential PET-MAD, 64 runs (156 atoms): 1,928 to 7,287 s each on 4 vCPUs (AMD EPYC, Intel Xeon).", "r²SCAN relaxation, 128 runs (156 atoms): 80 to 894 s each on 16 vCPUs (AMD EPYC, Intel Xeon).", "HSE06 single point, 4 runs (156 atoms): 507 to 569 s each on 16 vCPUs (AMD EPYC)."]}